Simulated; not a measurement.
{"fragment": "Rh(PF3)", "formula": "RhPF3", "face": "Rh(211)", "about": "Part of a network of reactions for the thermal atomic layer deposition of Rh on itself. The slab was cut from the crystal at rev-vdW-DF2's lattice (a = 3.811 Å), and is 8.4 Å thick, with its lowest 50% of atoms held. It has (111) terraces three atoms wide, between (100) steps. In rev-vdW-DF2's tests of this slab with Cl, CO and an adatom, a finer k-mesh than the energies' moved an energy of adsorption by up to 0.02 eV (1.3%), a wider cell (where the site was the same) by 0.006 eV (0.4%), and more held layers by 0.03 eV (1.7%), where the percentages are of those energies' mean size. The clean slab has no moment in rev-vdW-DF2, but r²SCAN+rVV10 has a magnetic state that is 2 meV an atom lower, which isn't used.", "method": "Plane-wave PAW DFT. rev-vdW-DF2 made the structures and vibrations, from starts that learned potentials proposed, and r²SCAN+rVV10, optB88-vdW and RPBE are single points on those structures. optB88-vdW is close kin to rev-vdW-DF2, so their agreement shows little, and RPBE has no dispersion, so it binds large fragments too weakly. A star marks what is adsorbed. Each fragment is alone in its cell on a clean face, where a film that grows is crowded and rough. Energies are electronic, with no zero-point energy unless they say so. The slab is Rh72, with its lowest 36 atoms held, in a cell of 1.07 nm² by 25 Å, with a dipole correction. Its k-mesh is 2×2 shifted for structures and 3×3 for energies, which are extrapolated from a Gaussian smearing of 0.2 eV. Each energy had a search for lower electronic states. rev-vdW-DF2's also tested for a magnet, and the other methods have spin only where it found one. Free molecules and solids were relaxed in rev-vdW-DF2 too, in cells and meshes of their own, and each method has one cutoff for them and the slab. Atoms count as bonded within 1.22 times the sum of their covalent radii plus 0.1 Å, and hollows of different stacking aren't told apart. Wavenumbers are with the slab held still, so by the reduced mass the stretch of a bond to one of its atoms is too low, by up to about half where that atom is much the lighter.", "search": "The learned potential PET-MAD relaxed 112 starts, which were made by docking it at random sites. It then tried 96 changes to the lowest. Another learned potential relaxed 144 more starts. DFT relaxed 6 of the proposed structures.", "known_errors": ["Against 9 binding energies of H, O and small molecules on Ru, Rh and Ir, derived from measurements, the mean absolute error was 0.33 eV (29% of the mean size) in rev-vdW-DF2, 0.49 (43%) in r²SCAN+rVV10, 0.33 (29%) in optB88-vdW and 0.29 (25%) in RPBE. In rev-vdW-DF2, all of them were too strong. RPBE's error is mostly that of NH₃ and two alkanes, which it binds too weakly or not at all. In rev-vdW-DF2, 7 differences between them of over 0.2 eV (0.61 on average) were 25% off, and 100% had the right sign. So rev-vdW-DF2 missed our pass mark (0.2 eV and 25%, with differences under 50% off and 85% right in sign). Trends between faces are barely tested. No measured case had a halogen, a precursor or a large ligand, or was on Mo or a compound.", "In all 26 whole reactions that were checked against tabulated enthalpies (of metal halides, carbonyls and RuO₄), all four methods put the way from the gaseous precursor to the film too far uphill, by a mean 1.6 to 1.9 eV a molecule (47% to 57% of the mean size). Their spread doesn't show this error, and how it's shared among the steps is unknown.", "A random 75 early fragments were searched again, about three times as hard and from another seed. In rev-vdW-DF2 that found a state over 0.1 eV lower (3% of a mean formation energy) in 6 of them, by at most 0.8 eV. The larger ones among them had had about 50 to 65 starts on PET-MAD, where later ones have 112."], "first_starts_that_became_something_else_on_PET-MAD": {"Rh(PF2)* + F*": 14, "Rh(PF2)F*": 5, "Rh* + PF2* + F*": 1}, "formation_energy_eV": {"reaction": "Rh(solid) + 3 HF(g) + PH3(g) → Rh(PF3)* + 3 H2(g)", "rev-vdW-DF2": -2.78, "r²SCAN+rVV10": -3.18, "optB88-vdW": -2.96, "RPBE": -1.95, "range": "1.23 eV, 45% of their mean size (0.40 eV without RPBE)", "signs": "agree"}, "in_rev-vdW-DF2": {"bonded": "Rh to 5 Rh", "bonds_to_the_slab_Å": {"Rh1–Rh(s)": [2.58, 2.58, 2.65, 2.67, 2.69]}, "own_bonds_Å": {"Rh1–P3": 2.15, "F2–P3": 1.58, "P3–F4": 1.58, "P3–F5": 1.58}, "bader_charge_e": -0.07, "bader_charges_e": {"Rh1": -0.08, "F2": -0.79, "P3": 2.41, "F4": -0.8, "F5": -0.81}, "work_function_eV": {"clean": 5.15, "with_it": 5.43}, "d_band_centre_of_the_bonded_atoms_when_clean_eV": -1.76, "largest_move_of_a_slab_atom_Å": 0.06, "wavenumbers_cm-1": "18 25 33 97 118 131 185 195 267 341 342 489 798 808 817", "structure_Å": "Rh1 0.00 0.00 0.78; F2 -0.02 1.39 3.69; P3 -0.94 0.91 2.50; F4 -2.01 0.14 3.36; F5 -1.75 2.26 2.31; Rh(s) -1.00 0.94 -1.40; Rh(s) 1.13 -0.81 -1.39; Rh(s) 1.44 1.75 -0.66; Rh(s) -0.31 -2.54 0.03; Rh(s) -2.40 -0.83 0.03"}, "doubts": ["Some of these results are doubtful; see the notes after them."], "notes_on_the_results": {"doubts": ["In DFT 1 of its 6 starts didn't stay whole, and the lowest of those became Rh* + PF3*, so this minimum may be a high and short-lived one, whose energy is no guide to how strongly the face binds it."]}, "run_times": ["a search for a fragment's poses with the learned potential PET-MAD (77 atoms): 837 s on 16 vCPUs (Intel Xeon).", "relaxations with a learned potential, and not DFT (77 atoms): 18 s on one shared H100.", "rev-vdW-DF2 relaxation of a slab, 7 runs (72 to 77 atoms): 34 to 909 s each on 16 vCPUs (AMD EPYC, Intel Xeon).", "rev-vdW-DF2 single point on a slab, with a search for lower electronic states, 3 runs (72 to 77 atoms): 25 to 537 s each on 16 vCPUs (AMD EPYC, Intel Xeon).", "r²SCAN+rVV10 single point on a slab, with a search for lower electronic states, 2 runs (72 to 77 atoms): 122 to 713 s each on 16 vCPUs (AMD EPYC, Intel Xeon).", "optB88-vdW single point on a slab, with a search for lower electronic states, 2 runs (72 to 77 atoms): 38 to 51 s each on 16 vCPUs (AMD EPYC).", "RPBE single point on a slab, with a search for lower electronic states, 2 runs (72 to 77 atoms): 29 to 139 s each on 16 vCPUs (AMD EPYC, Intel Xeon).", "rev-vdW-DF2 force constants of an adsorbate by finite differences in the DFT code (77 atoms): 1,321 s on 16 vCPUs (Intel Xeon)."]}